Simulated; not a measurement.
{"formula": "Co2NiIr2", "space_group": "P-1", "property": "Mössbauer parameters", "of": {"nucleus": "193Ir"}, "method": {"name": "r²SCAN", "program": "dft", "known_error": "These runs use the DFT code's usual PAW data, as the ground state did."}, "notes": ["The hyperfine field rests on the calculated magnetic order, leaves out its orbital and dipolar parts, which can be as large, and isn't given as a value. It has hardly been tested at this nucleus, and may be several times off.", "Spin–orbit coupling is left out, which can move the gradients at and beside Ir. In our tests it moved some heavy elements' by next to nothing, and Bi's in Bi₂Se₃ by over half.", "The gradients are those of the magnetic state, whose order, uneven filling of the orbitals or slight distortion can give a site a gradient or an asymmetry that the structure's symmetry forbids.", "The remaining notes are on the crystal's structure and ground state.", "r²SCAN puts the magnetic metals Cr, Fe and Co too low in energy beside many of their compounds, so one that has been made can seem unstable, most of all where that element is among its competing phases.", "r²SCAN can give a metal moments that are too large, or that the real one lacks, and can choose the wrong order."], "values": {"sites": {"Ir1": {"isomer_shift_mm_per_s": 0.68, "quadrupole_splitting_mm_per_s": -0.94, "Vzz_1e21_V_per_m2": -5.61, "asymmetry": 0.76, "Vzz_axis": "at 36° to its shortest bond (to Co)", "contact_hyperfine_field_T": null}, "Ir2": {"isomer_shift_mm_per_s": 0.67, "quadrupole_splitting_mm_per_s": -0.6, "Vzz_1e21_V_per_m2": -3.75, "asymmetry": 0.45, "Vzz_axis": "along b", "contact_hyperfine_field_T": null}}, "mean_isomer_shift_mm_per_s": 0.68}, "structure": {"cell": {"a": 4.537, "b": 4.941, "c": 6.109, "alpha": 104.28, "beta": 111.12, "gamma": 90.16}, "sites": [["Co", "2i", 0.0179, 0.4538, 0.2034], ["Co", "2i", 0.3839, 0.3629, 0.6032], ["Ni", "2i", 0.4151, 0.2658, 0.0027], ["Ir", "2i", 0.1918, 0.9445, 0.1959], ["Ir", "2i", 0.2202, 0.8535, 0.6078]], "relaxed_in": "r²SCAN", "starting_structure": "a calculated one from the Alexandria database"}, "ground_state": {"method": "r²SCAN", "program": "dft", "energy_above_hull_meV_per_atom": 42, "magnetic_order": "ferromagnetic"}, "notes_on_the_results": {"notes": ["The parameters are for atoms at rest. Velocities are for the γ ray of 73 keV. The splitting has the sign of eQVzz, for the ground level's tabulated quadrupole moment Q of +751 mb (Stone, IAEA, INDC(NDS)-0833, 2021). A site's number counts its element's sites in the structure's order.", "At Ir1 the calculation gives a contact hyperfine field of −71.2 T, counted as positive along the crystal's net spin moment.", "At Ir2 the calculation gives a contact hyperfine field of −78.0 T, counted as positive along the crystal's net spin moment.", "By Löwdin's projections in the DFT code, Ir1's d orbitals hold 7.99 electrons, and dxy + dx²−y² − (dxz + dyz)/2 − dz² is −0.09, with z along the axis of Vzz; Ir2's d orbitals hold 8.00 electrons, and dxy + dx²−y² − (dxz + dyz)/2 − dz² is −0.10, with z along the axis of Vzz. These counts move charge from anions to cations, so they compare only between sites with like neighbours, and to about 0.03 electron. A positive imbalance makes Vzz more positive, but uneven p orbitals, which aren't counted, often outweigh it.", "The isomer shift is against Ir metal, from the density at the nucleus by a straight line that is fitted to the measured shifts of 7 sites. So few sites make the known error itself unsure, and five of them are complex ions, which we calculated in salts of our own choice."]}, "run_times": {"this_property": ["r²SCAN single point with electric field gradients (10 atoms, 3,276 k-points, spin-polarised): 6.4 min on 60 vCPUs (Intel Xeon).", "r²SCAN single point with electric field gradients on a coarser k-mesh as a check (10 atoms, 1,694 k-points, spin-polarised): 4.5 min on 16 vCPUs (Intel Xeon).", "r²SCAN single point (10 atoms, 768 k-points, spin-polarised): 3.0 min on 16 vCPUs (AMD EPYC).", "Together these used 8.4 vCPU-hours."]}}